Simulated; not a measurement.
{"material": "amorphous Ti₁O₁.₂₂N₀.₅₂ on Ge", "family": "amorphous insulators on silicon, germanium and other cubic channels", "design": {"channel": "Ge", "host": "Ti", "guest": null, "share": 0.5, "nitrogen": 0.3}, "what": "one periodic stack of amorphous Ti₁O₁.₂₂N₀.₅₂ and Ge(001), with two interfaces", "formula": "Ti49Ge88N30O69", "method": "A stack is periodic, with two abrupt interfaces on Ge(001), and has no native oxide, interlayer, hydrogen or fixed charge. The insulator has just enough extra anions to take the electrons of the faces' cut bonds. The insulator was melted and quenched between the faces by the learned potential PET-MAD, with every mass set to 25 u, under restraints that keep the channel whole, its back bonds free of anions, the anions apart and the film unpolarised. Then r²SCAN relaxed it for up to about eight steps at one k-point, with the channel's inner planes held, and lined up the two sides by the potentials at their atoms. The insulator's edges are medians over 6 cells of the glass alone, which PET-MAD quenched and r²SCAN relaxed. They are from PBE0 with 1/ε∞ of exact exchange, in one snapshot of PET-MAD's zero-point and 300 K vibrations. The channel's edges are HSE06's at r²SCAN's lattice, with the valence edge raised as spin–orbit coupling raises r²SCAN's. The code is our DFT code, but for the channel's lattice and spin–orbit shift and the glass's ε∞, which are VASP's.", "check_against_measurements": {"summary": "This method failed its check, against internal photoemission from one group on 12 channels and photoemission from seven groups on silicon. Between channels, a change in the insulator's conduction edge over the channel's valence edge was 0.68 eV off (root mean square), where 0.5 was allowed and predicting no change gives 0.70. A change of insulator was 0.69 eV off for electrons, against 0.64, and 0.87 for holes, against 0.92. Without silica, both were about twice as far off as predicting no change. Against internal photoemission, the conduction edges of insulators other than silica lay 0.5 eV too low on silicon, on average, and 0.5 eV too high on germanium. Barriers for holes were 0.7 eV too high on average, and Al₂O₃'s and HfO₂'s on silicon 0.9 to 2.3 eV too high. Nine of the alloy channels weren't compared, SiGe among them. The channel's gap, which the barrier for electrons subtracts, is unchecked, as are the density, the permittivity and the bonds.", "properties": {}}, "caveats": ["The potential feels no long-range field, and it sets where the ions near the interface end up, and so the interface's dipole. Melting eight pairs again in r²SCAN moved their mean barriers by up to 0.7 eV, and the standard errors leave that out.", "A stack has a gap if r²SCAN gives it over 0.3 eV at its one k-point. The others are averaged in, and the mean is unsound if they are the majority.", "By our own rule, a cell is partly crystallised if its cations' strongest Bragg peak is over half a perfect crystal's. Glassy ones have 0.15 to 0.4 of it, and some lie between.", "The hybrid's gaps of these glasses can miss those of real films by about 2 eV either way. Silica's is 9.9 eV against a measured 8.9 (Afanas'ev and Stesmans, 2000)."], "this_stack": {"electron_barrier_ev": 1.021, "hole_barrier_ev": 1.447, "r2scan_gap_at_one_k_point_ev": 0.563}, "mean_of_all_stacks": {"electron_barrier_ev": 0.799, "hole_barrier_ev": 1.669, "percent_with_a_gap": 90.0}, "partly_crystallised": false, "strongest_bragg_peak_of_the_cations": 0.216, "mean_atom_of_the_channel_faces": {"bonds_to_insulator_anions": 1.938, "bonds_to_insulator_cations": 0.188, "bonds_along_the_face": 0.0, "share_with_under_four_bonds": 0.062}, "largest_force_left_ev_angstrom": 0.454, "quench_ps": 14.1, "structure_from_learned_potential": {"lattice_angstrom": [[11.361, 0.0, 0.0], [0.0, 11.361, 0.0], [0.0, 0.0, 31.273]], "sites_fractional": [["Ge", 0.0157, 0.0213, 0.4536], ["Ge", 0.2277, 0.2304, 0.4581], ["Ge", 0.9827, 0.4583, 0.4592], ["Ge", 0.2814, 0.7614, 0.4597], ["Ge", 0.4927, 0.988, 0.4669], ["Ge", 0.764, 0.2641, 0.4473], ["Ge", 0.5282, 0.5184, 0.4533], ["Ge", 0.7345, 0.7381, 0.4558], ["Ge", 0.1242, 0.3667, 0.4091], ["Ge", 0.3783, 0.1198, 0.4143], ["Ge", 0.1297, 0.8692, 0.414], ["Ge", 0.3785, 0.6222, 0.4099], ["Ge", 0.6269, 0.3798, 0.405], ["Ge", 0.8789, 0.124, 0.4053], ["Ge", 0.6207, 0.8805, 0.4112], ["Ge", 0.8806, 0.6189, 0.4148], ["Ge", 0.0013, 0.2502, 0.3616], ["Ge", 0.251, 0.9991, 0.3663], ["Ge", 0.0011, 0.7476, 0.3673], ["Ge", 0.2482, 0.4989, 0.3654], ["Ge", 0.4956, 0.2478, 0.3653], ["Ge", 0.7477, 0.9977, 0.364], ["Ge", 0.5011, 0.751, 0.3643], ["Ge", 0.7562, 0.5053, 0.3635], ["Ge", 0.125, 0.125, 0.3179], ["Ge", 0.375, 0.375, 0.3179], ["Ge", 0.125, 0.625, 0.3179], ["Ge", 0.375, 0.875, 0.3179], ["Ge", 0.625, 0.125, 0.3179], ["Ge", 0.875, 0.375, 0.3179], ["Ge", 0.625, 0.625, 0.3179], ["Ge", 0.875, 0.875, 0.3179], ["Ge", 0.0, 0.0, 0.2725], ["Ge", 0.25, 0.25, 0.2725], ["Ge", 0.0, 0.5, 0.2725], ["Ge", 0.25, 0.75, 0.2725], ["Ge", 0.5, 0.0, 0.2725], ["Ge", 0.75, 0.25, 0.2725], ["Ge", 0.5, 0.5, 0.2725], ["Ge", 0.75, 0.75, 0.2725], ["Ge", 0.125, 0.375, 0.227], ["Ge", 0.375, 0.125, 0.227], ["Ge", 0.125, 0.875, 0.227], ["Ge", 0.375, 0.625, 0.227], ["Ge", 0.625, 0.375, 0.227], ["Ge", 0.875, 0.125, 0.227], ["Ge", 0.625, 0.875, 0.227], ["Ge", 0.875, 0.625, 0.227], ["Ge", 0.0, 0.25, 0.1816], ["Ge", 0.25, 0.0, 0.1816], ["Ge", 0.0, 0.75, 0.1816], ["Ge", 0.25, 0.5, 0.1816], ["Ge", 0.5, 0.25, 0.1816], ["Ge", 0.75, 0.0, 0.1816], ["Ge", 0.5, 0.75, 0.1816], ["Ge", 0.75, 0.5, 0.1816], ["Ge", 0.125, 0.125, 0.1362], ["Ge", 0.375, 0.375, 0.1362], ["Ge", 0.125, 0.625, 0.1362], ["Ge", 0.375, 0.875, 0.1362], ["Ge", 0.625, 0.125, 0.1362], ["Ge", 0.875, 0.375, 0.1362], ["Ge", 0.625, 0.625, 0.1362], ["Ge", 0.875, 0.875, 0.1362], ["Ge", 0.9931, 0.0099, 0.0882], ["Ge", 0.2457, 0.2489, 0.0887], ["Ge", 0.0092, 0.4962, 0.0891], ["Ge", 0.2439, 0.7512, 0.09], ["Ge", 0.502, 0.9996, 0.0898], ["Ge", 0.749, 0.2497, 0.0905], ["Ge", 0.494, 0.508, 0.0919], ["Ge", 0.7486, 0.7494, 0.0916], ["Ge", 0.1167, 0.3623, 0.0378], ["Ge", 0.374, 0.1229, 0.0449], ["Ge", 0.1166, 0.8779, 0.0461], ["Ge", 0.3674, 0.625, 0.0441], ["Ge", 0.6215, 0.3821, 0.0513], ["Ge", 0.8657, 0.134, 0.0383], ["Ge", 0.6227, 0.8683, 0.0447], ["Ge", 0.8843, 0.6321, 0.0495], ["Ge", 0.9466, 0.2879, 0.9847], ["Ge", 0.2583, 0.9817, 0.0022], ["Ge", 0.9731, 0.7782, 0.9996], ["Ge", 0.28, 0.4646, 0.9994], ["Ge", 0.4903, 0.2697, 0.0053], ["Ge", 0.7587, 0.9771, 0.9979], ["Ge", 0.4704, 0.7707, 0.9989], ["Ge", 0.7609, 0.5004, 0.0098], ["O", 0.1619, 0.5551, 0.583], ["O", 0.5413, 0.0172, 0.6995], ["N", 0.6022, 0.3618, 0.8119], ["O", 0.2341, 0.2507, 0.9066], ["O", 0.6149, 0.0668, 0.8709], ["O", 0.1391, 0.8822, 0.8117], ["N", 0.9223, 0.9129, 0.7867], ["Ti", 0.9168, 0.3804, 0.5526], ["O", 0.333, 0.8174, 0.6813], ["N", 0.671, 0.8711, 0.8016], ["Ti", 0.5455, 0.8669, 0.6081], ["O", 0.4133, 0.5045, 0.905], ["O", 0.6875, 0.1826, 0.4855], ["O", 0.9157, 0.8885, 0.5899], ["Ti", 0.254, 0.8037, 0.8492], ["Ti", 0.1786, 0.0822, 0.7117], ["Ti", 0.8128, 0.5653, 0.7861], ["N", 0.8422, 0.4097, 0.9717], ["Ti", 0.7298, 0.5172, 0.6194], ["O", 0.1869, 0.0318, 0.9549], ["Ti", 0.2672, 0.9126, 0.6416], ["O", 0.7243, 0.2147, 0.7046], ["N", 0.5041, 0.7211, 0.9446], ["O", 0.8588, 0.3633, 0.4766], ["Ti", 0.5626, 0.1088, 0.9234], ["Ti", 0.4674, 0.7559, 0.7069], ["N", 0.2637, 0.2995, 0.5084], ["Ti", 0.6406, 0.6955, 0.5335], ["Ti", 0.0574, 0.7399, 0.7814], ["Ti", 0.925, 0.0743, 0.7515], ["O", 0.7641, 0.6214, 0.6633], ["O", 0.941, 0.9783, 0.5], ["O", 0.391, 0.6198, 0.5952], ["O", 0.9742, 0.6057, 0.8095], ["N", 0.9538, 0.2458, 0.7353], ["O", 0.9683, 0.51, 0.8976], ["N", 0.8573, 0.022, 0.872], ["O", 0.8743, 0.8211, 0.6811], ["Ti", 0.5261, 0.3729, 0.9265], ["Ti", 0.6744, 0.1732, 0.544], ["O", 0.3403, 0.3887, 0.5804], ["O", 0.4148, 0.7847, 0.8511], ["Ti", 0.2729, 0.4023, 0.8999], ["O", 0.0246, 0.6618, 0.6398], ["N", 0.6168, 0.6354, 0.475], ["O", 0.1342, 0.4348, 0.7874], ["N", 0.28, 0.0744, 0.6666], ["O", 0.7533, 0.7684, 0.9064], ["N", 0.5894, 0.2461, 0.9589], ["O", 0.3318, 0.3846, 0.8431], ["Ti", 0.9487, 0.9321, 0.6449], ["O", 0.4585, 0.606, 0.7206], ["N", 0.7967, 0.4789, 0.8406], ["O", 0.3367, 0.1636, 0.8136], ["O", 0.2015, 0.4993, 0.949], ["O", 0.7865, 0.2747, 0.8722], ["Ti", 0.4138, 0.6696, 0.8985], ["O", 0.787, 0.2758, 0.5593], ["O", 0.9823, 0.3099, 0.8298], ["O", 0.5573, 0.4352, 0.6312], ["N", 0.6477, 0.6029, 0.7915], ["O", 0.5771, 0.0789, 0.7896], ["N", 0.8822, 0.4996, 0.5911], ["Ti", 0.3287, 0.3393, 0.7124], ["N", 0.6642, 0.5908, 0.5739], ["N", 0.0821, 0.7067, 0.7286], ["N", 0.4579, 0.8251, 0.7659], ["N", 0.7768, 0.7828, 0.5108], ["O", 0.8581, 0.0674, 0.6483], ["Ti", 0.8652, 0.3638, 0.7041], ["O", 0.0814, 0.089, 0.8694], ["Ti", 0.4378, 0.2858, 0.8182], ["Ti", 0.6529, 0.659, 0.9262], ["Ti", 0.7914, 0.8463, 0.7563], ["O", 0.6849, 0.913, 0.6336], ["O", 0.8156, 0.4197, 0.7604], ["Ti", 0.5344, 0.7385, 0.8083], ["O", 0.7739, 0.0002, 0.7307], ["O", 0.4795, 0.439, 0.4983], ["O", 0.4909, 0.2778, 0.883], ["Ti", 0.0256, 0.4721, 0.8386], ["Ti", 0.4125, 0.3271, 0.5317], ["N", 0.042, 0.4532, 0.5122], ["Ti", 0.8592, 0.8872, 0.9105], ["Ti", 0.2534, 0.0866, 0.9064], ["N", 0.9685, 0.4769, 0.6839], ["N", 0.6013, 0.1622, 0.6375], ["O", 0.5433, 0.747, 0.6482], ["O", 0.1145, 0.1283, 0.4734], ["Ti", 0.7662, 0.3148, 0.8125], ["O", 0.4269, 0.584, 0.8086], ["O", 0.6929, 0.6151, 0.98], ["N", 0.8819, 0.8919, 0.9729], ["O", 0.5158, 0.2124, 0.5464], ["O", 0.7206, 0.0205, 0.5511], ["Ti", 0.0211, 0.503, 0.6231], ["Ti", 0.4054, 0.4814, 0.6229], ["O", 0.5421, 0.8144, 0.5548], ["O", 0.8538, 0.6912, 0.7496], ["Ti", 0.5667, 0.9479, 0.7557], ["Ti", 0.274, 0.5143, 0.8084], ["Ti", 0.116, 0.6097, 0.9173], ["O", 0.3138, 0.4503, 0.6703], ["N", 0.6433, 0.8086, 0.7194], ["Ti", 0.2228, 0.0455, 0.8052], ["N", 0.0513, 0.3506, 0.5862], ["O", 0.3732, 0.882, 0.4705], ["Ti", 0.4559, 0.0985, 0.6607], ["Ti", 0.1632, 0.4079, 0.5499], ["O", 0.1076, 0.92, 0.6453], ["O", 0.8015, 0.1547, 0.7996], ["N", 0.3846, 0.3888, 0.7663], ["O", 0.3592, 0.8738, 0.9847], ["Ti", 0.9412, 0.1832, 0.8762], ["Ti", 0.6177, 0.3069, 0.6705], ["O", 0.2585, 0.6915, 0.5096], ["O", 0.2751, 0.9736, 0.8615], ["N", 0.3975, 0.3762, 0.9741], ["N", 0.1703, 0.5033, 0.866], ["O", 0.9865, 0.8356, 0.8795], ["Ti", 0.7129, 0.0774, 0.6726], ["O", 0.5731, 0.6506, 0.8707], ["O", 0.0389, 0.6944, 0.9577], ["O", 0.4067, 0.0752, 0.9264], ["N", 0.2426, 0.7141, 0.8992], ["O", 0.6697, 0.0087, 0.9523], ["O", 0.7649, 0.3728, 0.6541], ["N", 0.9562, 0.2611, 0.9267], ["O", 0.4299, 0.9737, 0.6179], ["Ti", 0.5236, 0.4941, 0.7584], ["O", 0.2685, 0.0067, 0.752], ["Ti", 0.9944, 0.9579, 0.8398], ["Ti", 0.2613, 0.6816, 0.5686], ["Ti", 0.7025, 0.0326, 0.8256], ["O", 0.0203, 0.0249, 0.708], ["Ti", 0.8412, 0.4046, 0.9088], ["Ti", 0.8402, 0.917, 0.5394], ["Ti", 0.6342, 0.5062, 0.8442], ["Ti", 0.9618, 0.6561, 0.6921], ["O", 0.1976, 0.2482, 0.7271], ["O", 0.2538, 0.8235, 0.5904], ["O", 0.2082, 0.6752, 0.8088], ["N", 0.0755, 0.1107, 0.7866], ["O", 0.6626, 0.4743, 0.9107], ["O", 0.445, 0.2517, 0.6888], ["Ti", 0.072, 0.2741, 0.7724], ["O", 0.5967, 0.4131, 0.719], ["Ti", 0.708, 0.7747, 0.6682]]}, "structure_after_r2scan": {"lattice_angstrom": [[11.361, 0.0, 0.0], [0.0, 11.361, 0.0], [0.0, 0.0, 31.273]], "sites_fractional": [["Ge", 0.0205, 0.0239, 0.4511], ["Ge", 0.232, 0.2317, 0.4586], ["Ge", 0.9828, 0.456, 0.4587], ["Ge", 0.2773, 0.7612, 0.4559], ["Ge", 0.4891, 0.9801, 0.4771], ["Ge", 0.7607, 0.2615, 0.4501], ["Ge", 0.5286, 0.5168, 0.4525], ["Ge", 0.7302, 0.7363, 0.4509], ["Ge", 0.1267, 0.3671, 0.4074], ["Ge", 0.3854, 0.1177, 0.4143], ["Ge", 0.1298, 0.8713, 0.4118], ["Ge", 0.3798, 0.6216, 0.4091], ["Ge", 0.627, 0.3756, 0.4059], ["Ge", 0.8757, 0.1249, 0.4064], ["Ge", 0.6117, 0.8897, 0.4107], ["Ge", 0.882, 0.6171, 0.412], ["Ge", 0.9998, 0.249, 0.3621], ["Ge", 0.2546, 0.0021, 0.3662], ["Ge", 0.0018, 0.7486, 0.3656], ["Ge", 0.25, 0.5002, 0.3642], ["Ge", 0.4959, 0.2467, 0.3647], ["Ge", 0.7469, 0.9971, 0.3637], ["Ge", 0.502, 0.7527, 0.3643], ["Ge", 0.7539, 0.5019, 0.3635], ["Ge", 0.125, 0.125, 0.3179], ["Ge", 0.375, 0.375, 0.3179], ["Ge", 0.125, 0.625, 0.3179], ["Ge", 0.375, 0.875, 0.3179], ["Ge", 0.625, 0.125, 0.3179], ["Ge", 0.875, 0.375, 0.3179], ["Ge", 0.625, 0.625, 0.3179], ["Ge", 0.875, 0.875, 0.3179], ["Ge", 0.0, 0.0, 0.2725], ["Ge", 0.25, 0.25, 0.2725], ["Ge", 0.0, 0.5, 0.2725], ["Ge", 0.25, 0.75, 0.2725], ["Ge", 0.5, 0.0, 0.2725], ["Ge", 0.75, 0.25, 0.2725], ["Ge", 0.5, 0.5, 0.2725], ["Ge", 0.75, 0.75, 0.2725], ["Ge", 0.125, 0.375, 0.227], ["Ge", 0.375, 0.125, 0.227], ["Ge", 0.125, 0.875, 0.227], ["Ge", 0.375, 0.625, 0.227], ["Ge", 0.625, 0.375, 0.227], ["Ge", 0.875, 0.125, 0.227], ["Ge", 0.625, 0.875, 0.227], ["Ge", 0.875, 0.625, 0.227], ["Ge", 0.0, 0.25, 0.1816], ["Ge", 0.25, 0.0, 0.1816], ["Ge", 0.0, 0.75, 0.1816], ["Ge", 0.25, 0.5, 0.1816], ["Ge", 0.5, 0.25, 0.1816], ["Ge", 0.75, 0.0, 0.1816], ["Ge", 0.5, 0.75, 0.1816], ["Ge", 0.75, 0.5, 0.1816], ["Ge", 0.125, 0.125, 0.1362], ["Ge", 0.375, 0.375, 0.1362], ["Ge", 0.125, 0.625, 0.1362], ["Ge", 0.375, 0.875, 0.1362], ["Ge", 0.625, 0.125, 0.1362], ["Ge", 0.875, 0.375, 0.1362], ["Ge", 0.625, 0.625, 0.1362], ["Ge", 0.875, 0.875, 0.1362], ["Ge", 0.9952, 0.0071, 0.089], ["Ge", 0.2468, 0.2471, 0.0888], ["Ge", 0.0096, 0.4957, 0.0895], ["Ge", 0.2456, 0.7482, 0.0899], ["Ge", 0.5033, 0.9968, 0.0901], ["Ge", 0.7504, 0.2493, 0.0914], ["Ge", 0.4936, 0.5073, 0.0924], ["Ge", 0.7473, 0.75, 0.0915], ["Ge", 0.1187, 0.3614, 0.0377], ["Ge", 0.379, 0.1221, 0.0453], ["Ge", 0.1172, 0.875, 0.046], ["Ge", 0.3655, 0.6187, 0.0428], ["Ge", 0.6233, 0.3822, 0.0523], ["Ge", 0.8651, 0.1281, 0.0399], ["Ge", 0.6202, 0.8654, 0.0427], ["Ge", 0.8838, 0.6317, 0.05], ["Ge", 0.9467, 0.2781, 0.9877], ["Ge", 0.2634, 0.9791, 0.0045], ["Ge", 0.9754, 0.7722, 0.9997], ["Ge", 0.2823, 0.4546, 0.9977], ["Ge", 0.4991, 0.267, 0.0065], ["Ge", 0.7625, 0.9728, 0.9985], ["Ge", 0.4673, 0.7632, 0.9981], ["Ge", 0.7607, 0.5001, 0.011], ["O", 0.1616, 0.5664, 0.5823], ["O", 0.5534, 0.025, 0.6956], ["N", 0.6139, 0.3595, 0.8084], ["O", 0.2391, 0.2396, 0.904], ["O", 0.6083, 0.0627, 0.8689], ["O", 0.1325, 0.888, 0.8148], ["N", 0.9315, 0.9117, 0.7825], ["Ti", 0.9167, 0.3828, 0.5509], ["O", 0.3261, 0.7951, 0.6797], ["N", 0.6821, 0.9071, 0.7926], ["Ti", 0.5346, 0.8162, 0.6029], ["O", 0.404, 0.4919, 0.9038], ["O", 0.6811, 0.1848, 0.4885], ["O", 0.9183, 0.8588, 0.581], ["Ti", 0.2448, 0.8034, 0.8514], ["Ti", 0.1975, 0.0867, 0.7152], ["Ti", 0.8069, 0.5764, 0.7824], ["N", 0.8424, 0.4004, 0.976], ["Ti", 0.731, 0.5303, 0.616], ["O", 0.1966, 0.0358, 0.9571], ["Ti", 0.2689, 0.8998, 0.6414], ["O", 0.7292, 0.2096, 0.6924], ["N", 0.4953, 0.7081, 0.9436], ["O", 0.8602, 0.3626, 0.4773], ["Ti", 0.5764, 0.1079, 0.9226], ["Ti", 0.4635, 0.7429, 0.7077], ["N", 0.2641, 0.3031, 0.5088], ["Ti", 0.6454, 0.7067, 0.53], ["Ti", 0.0439, 0.7518, 0.7783], ["Ti", 0.9442, 0.0851, 0.7429], ["O", 0.7633, 0.6079, 0.6668], ["O", 0.9507, 0.9793, 0.4982], ["O", 0.4031, 0.6395, 0.5879], ["O", 0.9686, 0.6124, 0.8076], ["N", 0.9522, 0.2549, 0.7251], ["O", 0.9574, 0.5036, 0.9014], ["N", 0.8459, 0.0244, 0.8715], ["O", 0.8615, 0.8164, 0.6786], ["Ti", 0.5254, 0.3657, 0.9262], ["Ti", 0.6738, 0.1738, 0.5483], ["O", 0.3438, 0.4063, 0.5789], ["O", 0.4035, 0.7715, 0.8493], ["Ti", 0.2704, 0.3911, 0.8915], ["O", 0.0083, 0.6838, 0.6369], ["N", 0.6233, 0.6295, 0.4739], ["O", 0.1449, 0.4471, 0.7763], ["N", 0.2982, 0.0541, 0.6683], ["O", 0.7333, 0.7694, 0.9056], ["N", 0.5976, 0.2444, 0.9592], ["O", 0.3289, 0.3789, 0.8361], ["Ti", 0.9519, 0.8973, 0.6354], ["O", 0.4763, 0.6013, 0.7309], ["N", 0.8054, 0.4846, 0.8377], ["O", 0.333, 0.155, 0.8209], ["O", 0.2016, 0.484, 0.9473], ["O", 0.7971, 0.2763, 0.8683], ["Ti", 0.4046, 0.6578, 0.8971], ["O", 0.7851, 0.2811, 0.5591], ["O", 0.9717, 0.3321, 0.8158], ["O", 0.5729, 0.4395, 0.6184], ["N", 0.6433, 0.5968, 0.7916], ["O", 0.5566, 0.0953, 0.7856], ["N", 0.878, 0.5123, 0.5849], ["Ti", 0.3536, 0.3356, 0.7022], ["N", 0.6682, 0.653, 0.5842], ["N", 0.0775, 0.7165, 0.7259], ["N", 0.4518, 0.8205, 0.7649], ["N", 0.7732, 0.7919, 0.5042], ["O", 0.8648, 0.0343, 0.6395], ["Ti", 0.8649, 0.377, 0.6964], ["O", 0.0605, 0.089, 0.8543], ["Ti", 0.4424, 0.2719, 0.812], ["Ti", 0.6442, 0.6498, 0.9243], ["Ti", 0.7962, 0.8656, 0.7487], ["O", 0.6652, 0.8842, 0.6266], ["O", 0.8114, 0.4341, 0.7535], ["Ti", 0.497, 0.6955, 0.8023], ["O", 0.8021, 0.0126, 0.722], ["O", 0.4839, 0.4422, 0.4994], ["O", 0.4958, 0.2713, 0.883], ["Ti", 0.9905, 0.4801, 0.8404], ["Ti", 0.4135, 0.3315, 0.5322], ["N", 0.0431, 0.4549, 0.5115], ["Ti", 0.8344, 0.8908, 0.9126], ["Ti", 0.2791, 0.0824, 0.9109], ["N", 0.9739, 0.4873, 0.6779], ["N", 0.6189, 0.1477, 0.6251], ["O", 0.5361, 0.7119, 0.6524], ["O", 0.1189, 0.1301, 0.4715], ["Ti", 0.7899, 0.3187, 0.8056], ["O", 0.4019, 0.571, 0.8062], ["O", 0.6942, 0.6064, 0.9769], ["N", 0.88, 0.881, 0.9731], ["O", 0.5112, 0.2149, 0.547], ["O", 0.733, 0.0245, 0.5496], ["Ti", 0.0172, 0.5243, 0.6173], ["Ti", 0.4242, 0.5002, 0.6175], ["O", 0.5375, 0.8209, 0.5441], ["O", 0.8544, 0.7019, 0.7482], ["Ti", 0.555, 0.9454, 0.7538], ["Ti", 0.2424, 0.5214, 0.811], ["Ti", 0.1126, 0.5947, 0.9192], ["O", 0.3489, 0.4684, 0.6681], ["N", 0.6367, 0.818, 0.7164], ["Ti", 0.2106, 0.0543, 0.8098], ["N", 0.0506, 0.3605, 0.5858], ["O", 0.3713, 0.8774, 0.47], ["Ti", 0.4626, 0.0791, 0.653], ["Ti", 0.1643, 0.4139, 0.5496], ["O", 0.1084, 0.9115, 0.641], ["O", 0.8045, 0.1609, 0.7949], ["N", 0.4191, 0.3463, 0.7581], ["O", 0.3571, 0.8674, 0.985], ["Ti", 0.9257, 0.1686, 0.8767], ["Ti", 0.6285, 0.2942, 0.6565], ["O", 0.2488, 0.688, 0.5049], ["O", 0.2654, 0.9708, 0.8681], ["N", 0.404, 0.369, 0.9757], ["N", 0.152, 0.4909, 0.8644], ["O", 0.961, 0.8322, 0.8817], ["Ti", 0.7231, 0.0664, 0.6644], ["O", 0.5623, 0.6331, 0.8686], ["O", 0.0425, 0.6826, 0.9598], ["O", 0.4261, 0.0661, 0.933], ["N", 0.2354, 0.7022, 0.899], ["O", 0.6963, 0.0069, 0.9472], ["O", 0.773, 0.375, 0.6458], ["N", 0.946, 0.248, 0.9292], ["O", 0.4368, 0.9419, 0.6172], ["Ti", 0.5499, 0.4607, 0.754], ["O", 0.2729, 0.0093, 0.7581], ["Ti", 0.9778, 0.9465, 0.8404], ["Ti", 0.2614, 0.6873, 0.5635], ["Ti", 0.6856, 0.0561, 0.8185], ["O", 0.0472, 0.0284, 0.7053], ["Ti", 0.8394, 0.3906, 0.9145], ["Ti", 0.844, 0.9177, 0.5343], ["Ti", 0.6431, 0.4953, 0.8434], ["Ti", 0.9564, 0.6615, 0.6909], ["O", 0.2114, 0.2608, 0.7145], ["O", 0.2532, 0.8267, 0.5858], ["O", 0.1906, 0.6813, 0.8107], ["N", 0.0941, 0.1408, 0.7757], ["O", 0.6653, 0.4633, 0.9092], ["O", 0.4528, 0.2473, 0.6697], ["Ti", 0.0796, 0.2949, 0.7587], ["O", 0.6031, 0.4036, 0.7069], ["Ti", 0.6977, 0.7616, 0.6662]]}, "definitions": "The barrier for holes is the channel's valence edge less the insulator's, and that for electrons is the insulator's conduction edge less the channel's. By our own rule, the glass's valence edge passes over one filled level for every 20 anions, which in oxides usually puts it 0.2 to 0.7 eV under the highest, and with nitrogen can put it further. Its conduction edge passes over up to as many empty levels that are spread over fewer than ten atoms.", "run_times": ["r²SCAN and HSE06 on the channel's crystal in our DFT code (8 atoms): 44 s on 16 vCPUs (Intel Xeon).", "melt, quench and vibrations of the glass with PET-MAD, 6 runs (107 atoms): 1,959 to 2,448 s each on 4 vCPUs (AMD EPYC).", "r²SCAN relaxation of the glass in our DFT code, 6 runs (107 atoms): 174 to 356 s each on 16 vCPUs (AMD EPYC).", "levels of the glass in our DFT code, once with HSE06 and twice with dielectric-dependent PBE0, 6 runs (107 atoms): 289 to 565 s each on 16 vCPUs (AMD EPYC).", "melt and quench of the insulator on the channel with PET-MAD, 10 runs (236 atoms): 527 to 1,369 s each on 16 vCPUs (AMD EPYC, Intel Xeon).", "r²SCAN relaxation of the stack in our DFT code, 10 runs (236 atoms): 321 to 758 s each on 16 vCPUs (AMD EPYC, Intel Xeon)."]}